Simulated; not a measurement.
{"formula": "CoP3", "space_group": "Im-3", "property": "relaxed structure and ground state", "method": {"name": "HSEsol", "program": "dft", "in_general": "The crystal is relaxed with density functional theory in a plane-wave PAW code, using HSEsol, a hybrid of PBEsol with a quarter of exact exchange at short range, with spin. DFT starts from a learned potential's guess (PET-MAD or PET-OMat) where that lies near the starting structure, and from the starting structure too where the guess goes far. A few collinear magnetic orders are tried wherever a moment survives, and the relaxation keeps the starting symmetry unless such an order lowers it. All this is at 0 K, for perfectly ordered crystals, without zero-point energy, spin–orbit coupling, a Hubbard U or long-range dispersion forces. Here r²SCAN relaxes each crystal first and searches its magnetic orders. HSEsol then relaxes it again on a coarser k-mesh, and its energy is corrected to the usual mesh by the change that r²SCAN shows between the two. In HSE06, where we tested it, that leaves an error of about 2 meV per atom in an insulator, and up to 20 in a metal. Where both functionals give a crystal no moments and a gap of over 0.15 eV, and r²SCAN shows that the coarser mesh displaces its structure, that is corrected in the same way.", "caveats": ["The hcp Co that was compared keeps the crystal's symmetry. In our tests in HSE06, a state of its d orbitals with lower symmetry lay up to 0.11 eV per atom below that, though still above fcc Co.", "HSEsol keeps HSE06's screening length, which HSE06's authors chose partly by its agreement with 13 solids' measured band gaps."]}, "notes": ["HSEsol began from r²SCAN's result, and ran on a coarser k-mesh. Its energy is corrected to the usual mesh by the change that r²SCAN shows between the two, which in a metal leaves it uncertain by 5 to 20 meV per atom.", "The hcp Co that was compared keeps the crystal's symmetry. In our tests in HSE06, a state of its d orbitals with lower symmetry lay up to 0.11 eV per atom below that, though still above fcc Co."], "values": {"volume_Å3_per_atom": 13.73, "density_g_per_cm3": 4.59, "formation_energy_eV_per_atom": -0.563, "band_gap_eV": 0.0, "magnetic_order": "none"}, "structure": {"cell": {"a": 7.602}, "sites": [["Co", "8c", 0.25, 0.25, 0.25], ["P", "24g", 0, 0.146, 0.3485]], "relaxed_in": "HSEsol", "starting_structure": "a measured one from the Crystallography Open Database", "before_relaxation": {"space_group": "Im-3", "cell": {"a": 7.711}, "sites": [["Co", "8c", 0.25, 0.25, 0.25], ["P", "24g", 0, 0.1451, 0.349]]}}, "measured": ["Measured at an unlisted temperature: a = 7.711 Å (Jeitschko et al., Zeitschrift für anorganische und allgemeine Chemie 626, 1112, 2000; COD 1526482). The relaxed volume is 4.2% smaller. In the measured cell, the relaxed fractional coordinates put every atom within 0.01 Å of its measured place."], "notes_on_the_results": {"notes": ["Relaxed CoP₃: space group Im-3, 16 atoms in the primitive cell, 13.73 Å³ per atom, 4.59 g/cm³", "Neighbours: Co has 6 P at 2.19 Å [CoP₆ octahedron, angles 84 to 96°]. P has 2 Co at 2.19 Å and 2 P at 2.22 and 2.30 Å. The shortest Co–Co distance is 3.80 Å.", "Formation energy: −0.563 eV per atom, from ferromagnetic fcc Co (space group Fm-3m; HSEsol puts this form 172 meV per atom lower than hcp Co) and black P (space group Cmce; measured enthalpies start from red P or else from white P, which lies higher).", "Magnetism: no moments. No lower state with moments came from a search in r²SCAN, or from a start with high spins in HSEsol.", "r²SCAN had relaxed the crystal to 14.21 Å³ per atom.", "Band gap (HSEsol): none, or under 0.05 eV. The band edges aren't followed once the gap has closed, so how far the bands overlap or have crossed is unknown."]}, "run_times": {"this_calculation": ["r²SCAN single point, 7 runs (16 atoms): from 3 s (4×4×4 k-mesh) to 40 s (6×6×6 k-mesh, spin-polarised, light settings) on 4 vCPUs, summing to 94 s.", "r²SCAN relaxation (16 atoms, 6×6×6 k-mesh, 4 steps): 15 s on 4 vCPUs (AMD EPYC 9R45).", "HSEsol single point, 3 runs (16 atoms, 4×4×4 k-mesh): from 26 s to 2.1 min (spin-polarised) on 16 vCPUs, summing to 3.4 min.", "HSEsol relaxation (16 atoms, 4×4×4 k-mesh, 5 steps): 1.7 min on 16 vCPUs (AMD EPYC).", "Together these used 88 vCPU-minutes."]}}